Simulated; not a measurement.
{"formula": "Ni2MnGa", "space_group": "Fm-3m", "property": "plasma frequency and Fermi velocity", "method": {"name": "r²SCAN", "program": "The DFT code and BoltzTraP2 26.3.1", "known_error": "In our tests on 28 metals, its plasma frequencies missed the measured ones by 13% in the median and were mostly too high, most of all in the magnets Fe and FeSn, at 1.7 and 2.6 times the measured."}, "notes": ["BoltzTraP2 interpolated the bands from 145 irreducible k-points. The sums over the Fermi surface are at 300 K, without spin–orbit coupling. The plasma frequency is Drude's, unscreened. All electrons are taken to have one mean free path λ, which isn't calculated. Correlations that make electrons heavier are left out.", "These are the figures of the magnetic order that is given, and can change much with that order.", "The remaining notes are on the crystal's structure and ground state.", "A real form can lie above another if it is made at high pressure or temperature. DFT can also misrank two forms, as r²SCAN puts rutile above anatase, and hcp Co above bcc.", "r²SCAN can give a metal moments that are too large, or that the real one lacks, and can choose the wrong order."], "caution": "The crystal's structure or ground state is in some doubt; see the notes after the results.", "values": {"plasma_frequency_eV": 6.73, "rms_fermi_velocity_1e5_m_per_s": 4.94, "resistivity_times_mean_free_path_1e-16_ohm_m2": 7.12, "spin_polarisation_of_current_percent": 61}, "structure": {"cell": {"a": 5.769}, "sites": [["Ni", "8c", 0.25, 0.25, 0.25], ["Mn", "4a", 0, 0, 0], ["Ga", "4b", 0.5, 0.5, 0.5]], "relaxed_in": "r²SCAN", "starting_structure": "a calculated one from the Materials Project"}, "ground_state": {"method": "r²SCAN", "program": "dft", "energy_above_hull_meV_per_atom": 11, "magnetic_order": "ferromagnetic"}, "notes_on_the_results": {"notes": ["The mean plasma frequency is 6.04 eV for the majority spin and 2.97 eV for the minority spin, which add in squares. In these sums the two spins have 0.17 and 0.68 states per eV and atom, with root-mean-square velocities of 9.81 and 2.44 × 10⁵ m/s. With one relaxation time, the current's spin polarisation is 61%, in favour of the majority spin.", "The remaining notes are on the crystal's structure and ground state.", "The crystal lies 11 meV per atom above another structure of this formula, one from the Materials Project in space group I4/mmm."]}, "run_times": {"this_property": ["r²SCAN single point with band energies, 3 runs (4 atoms, 16×16×16 k-mesh, spin-polarised): from 15 s (bands at 72 k-points) to 31 s (bands at 320 k-points) on 4 vCPUs, summing to 62 s.", "BoltzTraP2, band interpolation and Boltzmann transport, 2 runs (4 atoms, 8 bands): 13 s (72 irreducible k-points) and 13 s (145 irreducible k-points) on 4 vCPUs (AMD EPYC).", "Together these used 5.9 vCPU-minutes."]}}